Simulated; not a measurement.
{"formula": "Ca2InSbO6", "space_group": "C2/m", "property": "effective masses", "method": {"name": "r²SCAN without spin–orbit coupling or phonons, as the bare bands' conductivity masses, averaged over each edge's carriers at 300 K", "program": "The DFT code and BoltzTraP2 26.3.1", "known_error": "In our tests against HSE06 with spin–orbit coupling, r²SCAN's mean masses were 8% off for the electrons of 12 semiconductors and 13% off for the holes of nine, which were mostly too light."}, "notes": ["A carrier's mass is the harmonic mean over directions.", "The distance to the next band is the least at one k-point, among the states within 0.1 eV of the edge.", "Coordinates of k are in the reciprocal axes of the conventional cell.", "The remaining notes are on the crystal's structure and ground state.", "The gap in r²SCAN is typically 20 to 30% too narrow, by our tests."], "values": {"electron_mass_mₑ": 0.39, "electron_masses_by_direction_mₑ": {"along b": 0.35, "normal to the bc plane": 0.39, "along c": 0.47}, "electron_density_of_states_mass_mₑ": 0.39, "effective_density_of_conduction_states_at_300_K_per_cm3": 6.1e+18, "conduction_bottom_at": "Γ", "distance_to_the_next_conduction_band_eV": 3.23, "hole_mass_mₑ": 2.1, "hole_masses_by_direction_mₑ": {"at 4° from c": 1.0, "along b": 2.6, "at 4° from the normal to the bc plane": 9.7}, "hole_density_of_states_mass_mₑ": 2.9, "effective_density_of_valence_states_at_300_K_per_cm3": 1.2e+20, "valence_top_at": "zone-boundary point k = (1, 0, 0)", "distance_to_the_next_valence_band_eV": 0.1}, "structure": {"cell": {"a": 9.688, "b": 5.649, "c": 5.622, "beta": 124.76}, "sites": [["Ca", "4i", 0.2483, 0, 0.7257], ["In", "2a", 0, 0, 0], ["Sb", "2d", 0, 0.5, 0.5], ["O", "4i", 0.2635, 0, 0.1516], ["O", "8j", 0.0636, 0.257, 0.3256]], "relaxed_in": "r²SCAN", "starting_structure": "a calculated one from the Alexandria database"}, "ground_state": {"method": "r²SCAN", "program": "dft", "energy_above_hull_meV_per_atom": 32, "magnetic_order": "none"}, "notes_on_the_results": {"notes": ["The remaining notes are on the crystal's structure and ground state.", "The crystal lies 32 meV per atom above another structure of this formula, one from OQMD in space group P2_1/c."]}, "run_times": {"this_property": ["r²SCAN single point with band energies (10 atoms, 4×4×4 k-mesh, bands at 121 k-points): 18 s on 4 vCPUs (AMD EPYC).", "r²SCAN single point with band energies, 4 runs (10 atoms, 4×4×4 k-mesh): from 6 s (bands at 305 k-points) to 8 s (bands at 320 k-points) on 16 vCPUs (AMD EPYC), summing to 28 s.", "BoltzTraP2, band interpolation and Boltzmann transport (10 atoms, 4 bands, 641 irreducible k-points): 15 s on 4 vCPUs (AMD EPYC).", "Together these used 9.7 vCPU-minutes."]}}